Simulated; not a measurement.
{"formula": "Tl2HfI5Cl", "space_group": "I4mm", "property": "Bader charges", "method": {"name": "r²SCAN+rVV10, with Bader's analysis of the density", "program": "our DFT code", "known_error": "In our tests on over 100 crystals, our DFT code's and VASP's mean charges of an element differed by 0.01 e in the median, and by about 0.3 e at most, in perchlorates, where our DFT code's match a calculation with all the electrons."}, "notes": ["A Bader charge is not an oxidation state: in a salt it's usually smaller, and in an alloy it also counts how the atoms share the space.", "Our own script averages the atoms' charges, and gives any maximum of the density on a bond between two like atoms of a non-metal or metalloid to those atoms.", "The values leave out spin–orbit coupling.", "The remaining notes are on the crystal's structure and ground state.", "The gap of a halide in r²SCAN+rVV10 is typically 25 to 35% too narrow, by our tests.", "With spin–orbit coupling a gap in r²SCAN+rVV10 is usually too narrow, so it needn't be nearer the real one than the gap without."], "caution": "The crystal's structure or ground state is in some doubt; see the notes after the results.", "structure": {"cell": {"a": 8.081, "c": 10.453}, "sites": [["Tl", "4b", 0, 0.5, 0], ["Hf", "2a", 0, 0, 0.2332], ["I", "2a", 0, 0, 0.9651], ["I", "8c", 0.2488, 0.2488, 0.2227], ["Cl", "2a", 0, 0, 0.4619]], "relaxed_in": "r²SCAN+rVV10", "starting_structure": "a calculated one from the Alexandria database"}, "values": {"mean_charges_e": {"Tl": 0.71, "Hf": 2.16, "I": -0.58, "Cl": -0.69}, "mean_basin_volumes_Å3": {"Tl": 35.5, "Hf": 13.3, "I": 44.8, "Cl": 33.1}}, "ground_state": {"method": "r²SCAN+rVV10", "program": "our DFT code", "energy_above_hull_meV_per_atom": 46, "magnetic_order": "none"}, "notes_on_the_results": {"notes": ["The remaining notes are on the crystal's structure and ground state.", "The crystal's relaxation moved far from the starting structure.", "The crystal's strongest bonds, judged by their lengths, formed layers before its relaxation, and now form a three-dimensional network."]}, "run_times": {"this_property": ["Our DFT code, r²SCAN+rVV10 single point with Bader charges (9 atoms, 5×5×5 k-mesh): 38 s on 4 vCPUs (Intel Xeon)."]}}